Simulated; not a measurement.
{"formula": "FeCrO2F2", "space_group": "Pmm2", "property": "orbital make-up of the electronic states", "method": {"name": "r²SCAN+U+rVV10 (U = 2.5 eV on Fe and 1 eV on Cr), with Löwdin's projections of the states", "program": "our DFT code", "known_error": "In our tests on eleven compounds of Cr to Ni, VASP's U, which acts on other orbitals than our DFT code's, gave the d states 1 to 9 points more of the valence edge, in one made the lowest empty state another band's, and moved the d states' centre up by up to 0.4 eV and the anion's p down by up to 0.6 in the five where those were compared, while another choice of orbitals often changes a share by 10 to 60% of itself."}, "notes": ["Our DFT code projects the states on free atoms' orbitals, made orthogonal by Löwdin's method, and our own script averages over energy, so counts and shares are approximate.", "A shell's centre is the mean energy of the middle 80% of its filled states, over all its element's atoms, and its marks are the means around their 10% and 90% points. Its count includes its share of the bonds, so a formally empty shell has one too.", "What a shell has below the lowest energy that is counted, as in the 2s bands of N, O and F, is left out, so its count can be short.", "Energies are from the valence-band top, and states are counted down to −12 eV. A shell may have gaps between its marks, so its centre is a mean and needn't be a level. Weight in a distant band can pull a mark far out, and the centre too.", "The U lowers the filled states of the shell that it acts on and raises the empty ones, so these figures depend on its size.", "The shares of the highest filled and the lowest empty state are means over any states that are degenerate with them. Those within 0.3 eV can differ, since a flatter band nearby can outweigh that state.", "The rest of the states lies in shells that aren't named, such as most elements' outer s, or in no orbital, as between the atoms. Most metals' empty p shells aren't projected on, so their neighbours' counts and shares take in part of that weight.", "The remaining notes are on the crystal's structure and ground state.", "In our tests on oxides, the gap in r²SCAN with a U missed measured ones by 0.5 eV on average, and was about as often too wide as too narrow.", "r²SCAN+U+rVV10 can choose the wrong magnetic order, or give one to a crystal that really has none."], "values": {"filled_shells": {"Fe 3d": {"electrons_per_atom": 5.6, "centre_eV": -6.26, "lower_mark_eV": -7.7, "upper_mark_eV": -2.4}, "Cr 3d": {"electrons_per_atom": 4.0, "centre_eV": -2.12, "lower_mark_eV": -5.4, "upper_mark_eV": -0.2}, "O 2p": {"electrons_per_atom": 5.1, "centre_eV": -3.33, "lower_mark_eV": -6.1, "upper_mark_eV": -1.1}, "F 2p": {"electrons_per_atom": 5.6, "centre_eV": -4.36, "lower_mark_eV": -5.9, "upper_mark_eV": -2.6}}, "shares_within_0.3_eV_of_the_valence_band_top_percent": {"Cr 3d": 59, "O 2p": 24, "F 2p": 10, "Fe 3d": 3, "the rest": 4}, "shares_within_0.3_eV_of_the_conduction_band_bottom_percent": {"Fe 3d": 91, "O 2p": 5, "F 2p": 2, "Cr 3d": 1, "the rest": 2}, "shares_of_the_highest_filled_state_percent": {"Cr 3d": 62, "O 2p": 21, "F 2p": 11, "Fe 3d": 1, "the rest": 4}, "shares_of_the_lowest_empty_state_percent": {"Fe 3d": 92, "O 2p": 3, "F 2p": 2, "Cr 3d": 1, "the rest": 2}}, "structure": {"cell": {"a": 3.029, "b": 3.865, "c": 5.572}, "sites": [["Fe", "1a", 0, 0, 0], ["Cr", "1d", 0.5, 0.5, 0.3198], ["O", "1b", 0, 0.5, 0.0843], ["O", "1c", 0.5, 0, 0.2503], ["F", "1b", 0, 0.5, 0.5402], ["F", "1c", 0.5, 0, 0.7777]], "relaxed_in": "r²SCAN+U+rVV10 (U = 2.5 eV on Fe and 1 eV on Cr)", "starting_structure": "a calculated one from the Open Quantum Materials Database"}, "ground_state": {"method": "r²SCAN+U+rVV10", "program": "our DFT code", "energy_above_hull_meV_per_atom": 64, "magnetic_order": "antiferromagnetic"}, "run_times": {"this_property": ["Our DFT code, r²SCAN+U+rVV10 single point with density of states (12 atoms, 128 k-points, 1,458-point k-mesh for the density of states, spin-polarised): 54 s on 16 vCPUs (AMD EPYC)."]}}